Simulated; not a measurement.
{"formula": "Ti2Fe3Al", "space_group": "P4/mmm", "property": "Mössbauer parameters", "of": {"nucleus": "57Fe"}, "method": {"name": "r²SCAN", "program": "dft", "known_error": "In our tests its isomer shifts missed 37 measured ones by 0.07 mm/s on average, and its splittings were typically a quarter off, but far more in FeSi, FeP and FeSe and where d orbitals are nearly degenerate."}, "notes": ["The parameters are for atoms at rest. Velocities are for the γ ray of 14.41 keV. The splitting has the sign of eQVzz, for the excited level's tabulated quadrupole moment Q of +160 mb (Stone, IAEA, INDC(NDS)-0833, 2021). A site's number counts its element's sites in the structure's order.", "The isomer shift is against α-iron, at room temperature, from the density at the nucleus by a straight line that is fitted to the measured shifts of 37 sites.", "The remaining notes are on the crystal's structure and ground state.", "r²SCAN puts the magnetic metals Cr, Fe and Co too low in energy beside many of their compounds, so one that has been made can seem unstable, most of all where that element is among its competing phases."], "caution": "The crystal's structure or ground state is in some doubt; see the notes after the results.", "values": {"sites": {"Fe1": {"isomer_shift_mm_per_s": -0.28, "quadrupole_splitting_mm_per_s": 0.03, "Vzz_1e21_V_per_m2": 0.164, "asymmetry": 0, "Vzz_axis": "along c"}, "Fe2": {"isomer_shift_mm_per_s": -0.04, "quadrupole_splitting_mm_per_s": -0.44, "Vzz_1e21_V_per_m2": -2.63, "asymmetry": 0, "Vzz_axis": "along c"}}, "mean_isomer_shift_mm_per_s": -0.12}, "structure": {"cell": {"a": 2.914, "c": 8.669}, "sites": [["Ti", "2g", 0, 0, 0.1722], ["Fe", "1c", 0.5, 0.5, 0], ["Fe", "2h", 0.5, 0.5, 0.3342], ["Al", "1b", 0, 0, 0.5]], "relaxed_in": "r²SCAN", "starting_structure": "a calculated one from the Alexandria database"}, "ground_state": {"method": "r²SCAN", "program": "dft", "energy_above_hull_meV_per_atom": 105, "magnetic_order": "none", "kind_of_order_is_decided_in_this_method": false}, "notes_on_the_results": {"notes": ["By Löwdin's projections, Fe1's d orbitals hold 7.00 electrons, and dxy + dx²−y² − (dxz + dyz)/2 − dz² is +0.03, with z along the axis of Vzz; Fe2's d orbitals hold 7.08 electrons, and dxy + dx²−y² − (dxz + dyz)/2 − dz² is −0.07, with z along the axis of Vzz. These counts move charge from anions to cations, so they compare only between sites with like neighbours, and to about 0.03 electron. A positive imbalance makes Vzz more positive, but uneven p orbitals, which aren't counted, often outweigh it.", "The remaining notes are on the crystal's structure and ground state.", "The crystal lies 105 meV per atom above another structure of this formula, one built by analogy with a form of Zr₂Fe₃Al, in space group P6_3/mmc.", "The magnetic order is undecided, since the lowest states are too close to rank with confidence."]}, "run_times": {"this_property": ["r²SCAN single point with electric field gradients (6 atoms, 5,292 k-points): 11 s on 16 vCPUs (AMD EPYC).", "r²SCAN single point with electric field gradients (6 atoms, 2,420 k-points): 18 s on 4 vCPUs (AMD EPYC).", "r²SCAN single point (6 atoms, 1,152 k-points): 15 s on 4 vCPUs (AMD EPYC).", "Together these used 5.1 vCPU-minutes."]}}